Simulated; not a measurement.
{"fragment": "CH2", "formula": "CH2", "covered_by": "CH3*, 8 in the cell, or 7.1 a nm²", "face": "Mo(110)", "about": "Part of a network of reactions for the thermal atomic layer deposition of Mo on itself. The slab was cut from the crystal at rev-vdW-DF2's lattice (a = 3.149 Å), and is 6.7 Å thick, with its lowest 50% of atoms held. In rev-vdW-DF2's tests of this slab with Cl, CO and an adatom, a finer k-mesh than the energies' moved an energy of adsorption by up to 0.03 eV (1.5%), a wider cell (where the site was the same) by 0.02 eV (0.8%), and more held layers by 0.02 eV (0.9%), where the percentages are of those energies' mean size. ", "method": "Plane-wave PAW DFT in our DFT code. rev-vdW-DF2 made the structures and vibrations, from starts that learned potentials proposed, and r²SCAN+rVV10, optB88-vdW and RPBE are single points on those structures. optB88-vdW is close kin to rev-vdW-DF2, so their agreement shows little. RPBE has no dispersion, so it binds large fragments too weakly, to the slab and to each other. A star marks what is adsorbed. Energies are electronic, with no zero-point energy unless they say so. PET-MAD ran with D3 dispersion. The slab is Mo64, with its lowest 32 atoms held, in a cell of 1.12 nm² by 22.5 Å, with a dipole correction. Its k-mesh is 2×2 shifted for structures and 3×3 for energies, which are extrapolated from a Gaussian smearing of 0.2 eV. Each energy had a search for lower electronic states. rev-vdW-DF2's also tested for a magnet, and the other methods have spin only where it found one. In a bond or a structure the slab's atoms are marked (s) and the layer's (l), and z is from the slab's highest atom under the layer alone. Atoms count as bonded within 1.22 times the sum of their covalent radii plus 0.1 Å, and hollows of different stacking aren't told apart. Wavenumbers are with the slab held still, so by the reduced mass the stretch of a bond to one of its atoms is too low, by up to about half where that atom is much the lighter. The layer is held still too, so the stretch of a heavy atom's bond to one of its light atoms can be several times too low. The layer's copies are spectators, and whatever the equation names is added to them. Every structure has that same count, which stay whole on the slab but are arranged anew, and its energy is taken against the layer alone, as its own search arranged it, which needn't be the lowest way. What is added can squeeze the spectators into the rest of a small cell, which can cost more than on a wide face at this coverage. Only a metal atom that is added, bare or in a complex, may bond to spectators, and not if one of its ligands is their like. Any other bond to one counts as another species, and so as another step. Whether such a layer would form, or last at a process's temperature, isn't tested here.", "the_layer_alone_in_rev-vdW-DF2": {"copies_by_their_bonds": {"C to 2 Mo; H to 1 Mo": 3, "C to 3 Mo": 3, "C to 2 Mo": 2}}, "known_errors": ["Against 9 binding energies of H, O and small molecules on Ru, Rh and Ir, derived from measurements, the mean absolute error was 0.33 eV (29% of the mean size) in rev-vdW-DF2, 0.49 (43%) in r²SCAN+rVV10, 0.33 (29%) in optB88-vdW and 0.29 (25%) in RPBE. In rev-vdW-DF2, all of them were too strong. RPBE's error is mostly that of NH₃ and two alkanes, which it binds too weakly or not at all. In rev-vdW-DF2, 7 differences between them of over 0.2 eV (0.61 on average) were 25% off, and 100% had the right sign. So rev-vdW-DF2 missed our pass mark (0.2 eV and 25%, with differences under 50% off and 85% right in sign). Trends between faces are barely tested. No measured case had a halogen, a precursor or a large ligand, or was on Mo or a compound.", "That check is of clean faces. Among spectators only two values were checked, water's binding among O on Ru and CO's barrier to burning among O on Rh (with 0.44 of a layer, against the measured 0.5), and the mean absolute error was 0.18 eV (20% of the mean size) in rev-vdW-DF2, 0.33 (37%) in r²SCAN+rVV10, 0.18 (21%) in optB88-vdW and 0.27 (30%) in RPBE. These are too few for a pass.", "A lower arrangement may exist. A fragment that is no step's reactant has seldom had such a start.", "Of 161 random states and tops on covered faces, a search twice as long from another seed found one lower by over 0.1 eV for 29 (18%), by 1.12 eV at most, and only a higher one for 25. It found one for 1 of the 2 that had none.", "In 14 random cases with no spin in the narrower cells, VASP's r²SCAN+rVV10 gave the saddles' heights over their two ends within 0.008 eV of this program's on average (1.0% of their mean size), and 0.04 eV at worst."], "search": "The learned potential PET-MAD relaxed 72 starts, and then 48 changes to the lowest. Some were set aside, as a spectator broke up (15 starts). Another learned potential relaxed the lowest again. DFT relaxed 5 of the proposed structures.", "reaction": "CH4(g) → CH2* + H2(g)", "its_energy_eV": {"covered": {"rev-vdW-DF2": 0.77, "r²SCAN+rVV10": 0.77, "optB88-vdW": 0.84, "RPBE": 1.47, "range": "0.70 eV, 73% of their mean size (0.07 eV without RPBE)", "signs": "agree"}, "clean": {"rev-vdW-DF2": 0.24, "r²SCAN+rVV10": 0.19, "optB88-vdW": 0.3, "RPBE": 0.71}}, "rise_from_the_clean_face_eV": {"rev-vdW-DF2": 0.53, "r²SCAN+rVV10": 0.58, "optB88-vdW": 0.54, "RPBE": 0.76, "range": "0.23 eV, 38% of their mean size (0.05 eV without RPBE)", "signs": "agree"}, "in_rev-vdW-DF2": {"bonded": "C to 3 Mo; H to 1 Mo", "bonded_on_the_clean_face": "C to 3 Mo; H to 1 Mo", "bonds_to_the_slab_Å": {"C1–Mo(s)": [2.19, 2.22, 2.23], "H2–Mo(s)": [1.94]}, "own_bonds_Å": {"C1–H2": 1.17, "C1–H3": 1.1}, "bader_charge_e": -0.78, "bader_charges_e": {"C1": -0.76, "H2": -0.06, "H3": 0.04}, "work_function_eV": {"the_layer_alone": 3.7, "with_it": 3.7}, "wavenumbers_cm-1": "272 320 406 508 683 715 1516 2279 2934", "to_the_nearest_spectators_Å": ["H2–H(l) 2.30", "C1–H(l) 2.50", "H2–H(l) 2.73"], "structure_Å": "C1 0.00 0.00 1.35; H2 -0.20 -1.10 1.68; H3 0.19 0.41 2.36; Mo(s) -0.46 -1.48 -0.20; Mo(s) -1.31 1.12 -0.05; Mo(s) 1.44 0.97 -0.04; H(l) -0.86 -3.17 2.45; H(l) -1.40 1.92 2.12; H(l) 2.24 -2.26 2.06"}, "run_times": ["a search for a fragment's layers with the learned potential PET-MAD (128 atoms): 2,259 s on 16 vCPUs (AMD EPYC).", "anneals by molecular dynamics, and relaxations with a learned potential, and not DFT (96 atoms): 105 s on one shared H100.", "relaxations with a learned potential, and not DFT, 2 runs (96 to 99 atoms): 1 to 2 s each on one shared H100.", "rev-vdW-DF2 relaxation of a slab in our DFT code, 10 runs (96 to 99 atoms): 73 to 264 s each on 16 vCPUs (AMD EPYC, Intel Xeon).", "rev-vdW-DF2 single point on a slab in our DFT code, with a search for lower electronic states, 4 runs (96 to 99 atoms): 28 to 1,814 s each on 16 vCPUs (AMD EPYC, Intel Xeon).", "a search for a fragment's poses with the learned potential PET-MAD (67 atoms): 75 s on 16 vCPUs (AMD EPYC).", "a search for a fragment's poses among spectators with the learned potential PET-MAD (99 atoms): 435 s on 16 vCPUs (AMD EPYC).", "r²SCAN+rVV10 single point on a slab in our DFT code, with a search for lower electronic states, 2 runs (96 to 99 atoms): 223 to 502 s each on 16 vCPUs (AMD EPYC, Intel Xeon).", "optB88-vdW single point on a slab in our DFT code, with a search for lower electronic states, 2 runs (96 to 99 atoms): 178 to 227 s each on 16 vCPUs (Intel Xeon).", "RPBE single point on a slab in our DFT code, with a search for lower electronic states, 2 runs (96 to 99 atoms): 133 to 187 s each on 16 vCPUs (Intel Xeon).", "rev-vdW-DF2 force constants of an adsorbate by finite differences in our DFT code (99 atoms): 731 s on 16 vCPUs (Intel Xeon)."]}